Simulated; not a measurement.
{"formula": "CdF2", "space_group": "Fm-3m", "property": "sound speeds, the Debye temperature, and rough estimates of the thermal conductivity", "method": {"name": "Christoffel's equation for sound, starting from the crystal as relaxed in r²SCAN+D4", "program": "dft", "run_in": "r²SCAN+D4", "by_quantity": ["Debye temperature, longitudinal speed of sound, transverse speed of sound: r²SCAN+D4, from the elastic constants"], "in_general": "The elastic constants, from strained cells in the ground state's own method, give the speeds and the Debye temperature. Cahill's model gives the conductivity of a glass, and Slack's formula a rough one for the crystal, with no scattering calculated and the anharmonicity guessed from Poisson's ratio. In our test on 51 measured crystals, with r²SCAN's elastic constants, Slack's was typically off by a factor of 2.6, either way. The ground state's own program gives the stresses. Our own scripts fit the elastic constants to them, and apply the published formulas."}, "structure": {"cell": {"a": 5.376}, "sites": [["Cd", "4a", 0, 0, 0], ["F", "8c", 0.25, 0.25, 0.25]], "relaxed_in": "r²SCAN+D4", "starting_structure": "a measured one from the Crystallography Open Database"}, "values": {"longitudinal_sound_speed_of_a_polycrystal_in_km/s": 5.02, "shear_sound_speed_of_a_polycrystal_in_km/s": 2.34, "Debye_mean_of_the_sound_speeds_in_km/s": 2.59, "highest_sound_speed_in_any_direction_in_km/s": 5.49, "lowest_sound_speed_in_any_direction_in_km/s": 1.96, "acoustic_impedance_of_a_polycrystal_in_MRayl": 32.3, "Debye_temperature_from_the_elastic_constants_in_K": 329, "least_lattice_thermal_conductivity_at_300_K_by_Cahill's_model_in_W/(m_K)": 0.88, "lattice_thermal_conductivity_at_300_K_by_Slack's_formula_in_W/(m_K)": 4.0}, "notes_on_the_results": {"notes": ["Sound, from the elastic constants by the DFT code's r²SCAN+D4: in a polycrystal 5.02 km/s lengthwise and 2.34 in shear, from a bulk modulus of 115 GPa, a shear modulus of 35.2 GPa and a density of 6.43 g/cm³. Its acoustic impedance is 32.3 MRayl.", "The three waves' speeds in km/s are 5.49, 1.96 and 1.96 along a. Over all directions they range from 1.96 to 5.49.", "Debye temperature: 329 K, from a mean speed of 2.59 km/s, which is over the single crystal's directions and weights the slowest waves most.", "Cahill's model gives 0.88 W/(m K) at 300 K for the conductivity that its lattice would have as a glass, which is roughly the least that it could have.", "Slack's formula gives 4 W/(m K) at 300 K, for 3 atoms in the primitive cell and a Grüneisen parameter of 2.23, which is only guessed from Poisson's ratio, 0.36. No scattering of phonons was calculated.", "A scan of these strained cells with the program dftd4 found no sharp step in D4."]}, "run_times": {"this_calculation": ["r²SCAN+D4 relaxation in a fixed cell for the elastic constants, 3 runs (3 atoms, 8×8×8 k-mesh): from 3 s (1 step) to 23 s (3 steps) on 4 vCPUs (Intel Xeon), summing to 49 s.", "dftd4, D4 dispersion coefficients under strain (3 atoms): 1 s on 4 vCPUs (Intel Xeon).", "Together these used 3.3 vCPU-minutes."]}}